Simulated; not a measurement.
{"series": "A free film of monoclinic (P2₁/c) HfO2 with (-111) faces, 5 layers of cations thick, at its crystal's own lattice, with both faces ended alike", "what_changes": "the ending", "about": "These values are gathered from the members' own records, and the series may have further members that aren't given here. A pair of members is compared in the methods that have both. The methods disagree on it if two put it in opposite orders, each by more than any stated margin, and it's otherwise too close to tell if one is within that margin. Signs are counted likewise. A percentage is null where the mean size is within the margin. Agreement between methods doesn't show that they're right.", "quantities": [{"quantity": "the film's gap, in eV", "methods_and_checks": [{"for": ["bare"], "about": "Single points, in VASP unless another code is named, on r²SCAN+rVV10 structures that the learned potential PET-MAD searched, at 0 K with static nuclei. One-shot HSE06 is HSE06's energy and levels on r²SCAN+rVV10's orbitals, without self-consistency. The crystals' ionisation energies in HSE06, one-shot or self-consistent, against 9 from photoemission on oxides and GaN: 7% off on average (our mark is 10%), and 3 are too large in size; the changes between them are 71% off (mark 50%), and 24 of 27 go the right way. This missed our marks. A search with twice the effort, from another seed, found a lower form, by over 0.02 J/m², in 0 of 40 bare films that keep their phase. The largest gain was 0.00 J/m², or 0% of their mean surface energy. The records give the forms so found, but a film with no such start may have missed as much. One-shot gaps are wider than self-consistent ones by 10% in TiO2, 32% in CeO2, and within 5% of them in our other compounds that had both."}, {"for": ["1 × (H2O taken up) on each face", "2 × (H2O taken up) on each face", "3 × (H2O taken up) on each face", "4 × (H2O taken up) on each face", "5 × (H2O taken up) on each face", "6 × (H2O taken up) on each face", "1 × (HF taken up) on each face", "4 × (HF taken up) on each face", "1 × (HCl taken up) on each face", "3 × (HCl taken up) on each face", "1 × (NH3 taken up) on each face", "3 × (NH3 taken up) on each face", "2 × (O replaced by NH) on each face", "4 × (O replaced by NH) on each face"], "about": "Single points, in VASP unless another code is named, on r²SCAN+rVV10 structures that the learned potential PET-MAD searched, at 0 K with static nuclei. One-shot HSE06 is HSE06's energy and levels on r²SCAN+rVV10's orbitals, without self-consistency. The crystals' ionisation energies in HSE06, one-shot or self-consistent, against 9 from photoemission on oxides and GaN: 7% off on average (our mark is 10%), and 3 are too large in size; the changes between them are 71% off (mark 50%), and 24 of 27 go the right way. This missed our marks. A search with twice the effort, from another seed, found a lower form, by over 0.02 J/m², in 3 of 34 films with an ending or moved ions that keep their phase. The largest gain was 0.09 J/m², or 8% of their mean surface energy. The records give the forms so found, but a film with no such start may have missed as much. With hydrogen on the faces, the levels depend on which of several nearly tied arrangements is lowest. In 33 of our first 94 watered films with several forms, those within 0.1 eV of each other differed by over 0.5 eV in the vacuum's step, and by up to 1.9 eV, or 30% of an ionisation energy. One-shot gaps are wider than self-consistent ones by 10% in TiO2, 32% in CeO2, and within 5% of them in our other compounds that had both."}, {"for": ["1 × (O replaced by 2 F) on each face", "2 × (O replaced by 2 F) on each face", "4 × (O replaced by 2 F) on each face", "1 × (O replaced by 2 Cl) on each face", "1 × (3 O replaced by 2 N) on each face", "1 × (O added as a peroxide) on each face", "4 × (O added as a peroxide) on each face"], "about": "Single points, in VASP unless another code is named, on r²SCAN+rVV10 structures that the learned potential PET-MAD searched, at 0 K with static nuclei. One-shot HSE06 is HSE06's energy and levels on r²SCAN+rVV10's orbitals, without self-consistency. The crystals' ionisation energies in HSE06, one-shot or self-consistent, against 9 from photoemission on oxides and GaN: 7% off on average (our mark is 10%), and 3 are too large in size; the changes between them are 71% off (mark 50%), and 24 of 27 go the right way. This missed our marks. A search with twice the effort, from another seed, found a lower form, by over 0.02 J/m², in 3 of 34 films with an ending or moved ions that keep their phase. The largest gain was 0.09 J/m², or 8% of their mean surface energy. The records give the forms so found, but a film with no such start may have missed as much. One-shot gaps are wider than self-consistent ones by 10% in TiO2, 32% in CeO2, and within 5% of them in our other compounds that had both."}], "members": [{"member": "bare", "r²SCAN+rVV10": 4.22, "one-shot HSE06": 5.44}, {"member": "1 × (H2O taken up) on each face", "r²SCAN+rVV10": 4.65, "one-shot HSE06": 5.85}, {"member": "2 × (H2O taken up) on each face", "r²SCAN+rVV10": 4.64, "one-shot HSE06": 5.84}, {"member": "3 × (H2O taken up) on each face", "r²SCAN+rVV10": 4.66, "one-shot HSE06": 5.8}, {"member": "4 × (H2O taken up) on each face", "note": "Some of its molecules are on no cation, and its levels depend on how those are turned, so they aren't compared."}, {"member": "5 × (H2O taken up) on each face", "note": "Some of its molecules are on no cation, and its levels depend on how those are turned, so they aren't compared."}, {"member": "6 × (H2O taken up) on each face", "note": "Some of its molecules are on no cation, and its levels depend on how those are turned, so they aren't compared."}, {"member": "1 × (HF taken up) on each face", "r²SCAN+rVV10": 4.71, "one-shot HSE06": 5.91}, {"member": "4 × (HF taken up) on each face", "r²SCAN+rVV10": 4.7, "one-shot HSE06": 5.91}, {"member": "1 × (HCl taken up) on each face", "r²SCAN+rVV10": 4.5, "one-shot HSE06": 5.66}, {"member": "3 × (HCl taken up) on each face", "r²SCAN+rVV10": 3.95, "one-shot HSE06": 5.08}, {"member": "1 × (NH3 taken up) on each face", "r²SCAN+rVV10": 4.45, "one-shot HSE06": 5.52}, {"member": "3 × (NH3 taken up) on each face", "r²SCAN+rVV10": 3.71, "one-shot HSE06": 4.39}, {"member": "1 × (O replaced by 2 F) on each face", "r²SCAN+rVV10": 4.7, "one-shot HSE06": 5.9}, {"member": "2 × (O replaced by 2 F) on each face", "r²SCAN+rVV10": 4.69, "one-shot HSE06": 5.89}, {"member": "4 × (O replaced by 2 F) on each face", "note": "It lies on another cut of the crystal than the one that breaks the fewest bonds, on which it ended higher or left its phase. Its cut leaves part of a rumpled layer on each face, so each of its layers here joins parts of two. Like films may lie on either cut, and a difference between them can be mainly due to that. The bare film that its change counts from lies on another cut of the crystal, so that change includes rearranging the film from one cut to the other. Its cut leaves two unlike faces.", "r²SCAN+rVV10": 4.74, "one-shot HSE06": 5.95}, {"member": "1 × (O replaced by 2 Cl) on each face", "r²SCAN+rVV10": 4.14, "one-shot HSE06": 5.3}, {"member": "2 × (O replaced by NH) on each face", "r²SCAN+rVV10": 4.14, "one-shot HSE06": 5.13}, {"member": "4 × (O replaced by NH) on each face", "r²SCAN+rVV10": 3.87, "one-shot HSE06": 4.54}, {"member": "1 × (3 O replaced by 2 N) on each face", "r²SCAN+rVV10": 3.52, "one-shot HSE06": 4.39}, {"member": "1 × (O added as a peroxide) on each face", "r²SCAN+rVV10": 4.07, "one-shot HSE06": 5.58}, {"member": "4 × (O added as a peroxide) on each face", "r²SCAN+rVV10": 2.76, "one-shot HSE06": 4.48}], "agreement": {"margin": 0.05, "one-shot HSE06 against r²SCAN+rVV10": {"on_each_member's_sign": {"agree": 19, "disagree": 0}, "on_each_pair's_order": {"agree": 140, "disagree": 6, "too_close_to_tell": 25}, "mean_difference": 1.14, "mean_absolute_difference_as_percent_of_the_mean_size": 26.9, "mean_absolute_difference_in_changes_between_members_as_percent_of_their_mean_size": 43.9}}}, {"quantity": "the crystal's ionisation energy through the film's faces, as their mean, in eV", "methods_and_checks": [{"for": ["bare"], "about": "Single points, in VASP unless another code is named, on r²SCAN+rVV10 structures that the learned potential PET-MAD searched, at 0 K with static nuclei. One-shot HSE06 is HSE06's energy and levels on r²SCAN+rVV10's orbitals, without self-consistency. The crystals' ionisation energies in HSE06, one-shot or self-consistent, against 9 from photoemission on oxides and GaN: 7% off on average (our mark is 10%), and 3 are too large in size; the changes between them are 71% off (mark 50%), and 24 of 27 go the right way. This missed our marks. A search with twice the effort, from another seed, found a lower form, by over 0.02 J/m², in 0 of 40 bare films that keep their phase. The largest gain was 0.00 J/m², or 0% of their mean surface energy. The records give the forms so found, but a film with no such start may have missed as much. One-shot gaps are wider than self-consistent ones by 10% in TiO2, 32% in CeO2, and within 5% of them in our other compounds that had both."}, {"for": ["1 × (H2O taken up) on each face", "2 × (H2O taken up) on each face", "3 × (H2O taken up) on each face", "4 × (H2O taken up) on each face", "5 × (H2O taken up) on each face", "6 × (H2O taken up) on each face", "1 × (HF taken up) on each face", "4 × (HF taken up) on each face", "1 × (HCl taken up) on each face", "3 × (HCl taken up) on each face", "1 × (NH3 taken up) on each face", "3 × (NH3 taken up) on each face", "2 × (O replaced by NH) on each face", "4 × (O replaced by NH) on each face"], "about": "Single points, in VASP unless another code is named, on r²SCAN+rVV10 structures that the learned potential PET-MAD searched, at 0 K with static nuclei. One-shot HSE06 is HSE06's energy and levels on r²SCAN+rVV10's orbitals, without self-consistency. The crystals' ionisation energies in HSE06, one-shot or self-consistent, against 9 from photoemission on oxides and GaN: 7% off on average (our mark is 10%), and 3 are too large in size; the changes between them are 71% off (mark 50%), and 24 of 27 go the right way. This missed our marks. A search with twice the effort, from another seed, found a lower form, by over 0.02 J/m², in 3 of 34 films with an ending or moved ions that keep their phase. The largest gain was 0.09 J/m², or 8% of their mean surface energy. The records give the forms so found, but a film with no such start may have missed as much. With hydrogen on the faces, the levels depend on which of several nearly tied arrangements is lowest. In 33 of our first 94 watered films with several forms, those within 0.1 eV of each other differed by over 0.5 eV in the vacuum's step, and by up to 1.9 eV, or 30% of an ionisation energy. One-shot gaps are wider than self-consistent ones by 10% in TiO2, 32% in CeO2, and within 5% of them in our other compounds that had both."}, {"for": ["1 × (O replaced by 2 F) on each face", "2 × (O replaced by 2 F) on each face", "4 × (O replaced by 2 F) on each face", "1 × (O replaced by 2 Cl) on each face", "1 × (3 O replaced by 2 N) on each face", "1 × (O added as a peroxide) on each face", "4 × (O added as a peroxide) on each face"], "about": "Single points, in VASP unless another code is named, on r²SCAN+rVV10 structures that the learned potential PET-MAD searched, at 0 K with static nuclei. One-shot HSE06 is HSE06's energy and levels on r²SCAN+rVV10's orbitals, without self-consistency. The crystals' ionisation energies in HSE06, one-shot or self-consistent, against 9 from photoemission on oxides and GaN: 7% off on average (our mark is 10%), and 3 are too large in size; the changes between them are 71% off (mark 50%), and 24 of 27 go the right way. This missed our marks. A search with twice the effort, from another seed, found a lower form, by over 0.02 J/m², in 3 of 34 films with an ending or moved ions that keep their phase. The largest gain was 0.09 J/m², or 8% of their mean surface energy. The records give the forms so found, but a film with no such start may have missed as much. One-shot gaps are wider than self-consistent ones by 10% in TiO2, 32% in CeO2, and within 5% of them in our other compounds that had both."}], "members": [{"member": "bare", "r²SCAN+rVV10": 7.28, "one-shot HSE06": 8.02}, {"member": "1 × (H2O taken up) on each face", "r²SCAN+rVV10": 6.45, "one-shot HSE06": 7.19}, {"member": "2 × (H2O taken up) on each face", "r²SCAN+rVV10": 6.54, "one-shot HSE06": 7.28}, {"member": "3 × (H2O taken up) on each face", "r²SCAN+rVV10": 6.08, "one-shot HSE06": 6.82}, {"member": "4 × (H2O taken up) on each face", "note": "Some of its molecules are on no cation, and its levels depend on how those are turned, so they aren't compared."}, {"member": "5 × (H2O taken up) on each face", "note": "Some of its molecules are on no cation, and its levels depend on how those are turned, so they aren't compared."}, {"member": "6 × (H2O taken up) on each face", "note": "Some of its molecules are on no cation, and its levels depend on how those are turned, so they aren't compared."}, {"member": "1 × (HF taken up) on each face", "r²SCAN+rVV10": 6.88, "one-shot HSE06": 7.62}, {"member": "4 × (HF taken up) on each face", "r²SCAN+rVV10": 6.66, "one-shot HSE06": 7.39}, {"member": "1 × (HCl taken up) on each face", "r²SCAN+rVV10": 7.39, "one-shot HSE06": 8.13}, {"member": "3 × (HCl taken up) on each face", "r²SCAN+rVV10": 8.71, "one-shot HSE06": 9.44}, {"member": "1 × (NH3 taken up) on each face", "r²SCAN+rVV10": 5.69, "one-shot HSE06": 6.42}, {"member": "3 × (NH3 taken up) on each face", "r²SCAN+rVV10": 4.47, "one-shot HSE06": 5.21}, {"member": "1 × (O replaced by 2 F) on each face", "r²SCAN+rVV10": 7.4, "one-shot HSE06": 8.13}, {"member": "2 × (O replaced by 2 F) on each face", "r²SCAN+rVV10": 8.31, "one-shot HSE06": 9.05}, {"member": "4 × (O replaced by 2 F) on each face", "note": "It lies on another cut of the crystal than the one that breaks the fewest bonds, on which it ended higher or left its phase. Its cut leaves part of a rumpled layer on each face, so each of its layers here joins parts of two. Like films may lie on either cut, and a difference between them can be mainly due to that. The bare film that its change counts from lies on another cut of the crystal, so that change includes rearranging the film from one cut to the other. Its cut leaves two unlike faces.", "r²SCAN+rVV10": 10.02, "one-shot HSE06": 10.75}, {"member": "1 × (O replaced by 2 Cl) on each face", "r²SCAN+rVV10": 8.05, "one-shot HSE06": 8.79}, {"member": "2 × (O replaced by NH) on each face", "r²SCAN+rVV10": 6.09, "one-shot HSE06": 6.82}, {"member": "4 × (O replaced by NH) on each face", "r²SCAN+rVV10": 4.9, "one-shot HSE06": 5.63}, {"member": "1 × (3 O replaced by 2 N) on each face", "r²SCAN+rVV10": 6.93, "one-shot HSE06": 7.66}, {"member": "1 × (O added as a peroxide) on each face", "r²SCAN+rVV10": 7.47, "one-shot HSE06": 8.2}, {"member": "4 × (O added as a peroxide) on each face", "r²SCAN+rVV10": 8.95, "one-shot HSE06": 9.69}], "agreement": {"margin": 0.05, "one-shot HSE06 against r²SCAN+rVV10": {"on_each_member's_sign": {"agree": 19, "disagree": 0}, "on_each_pair's_order": {"agree": 168, "disagree": 0, "too_close_to_tell": 3}, "mean_difference": 0.735, "mean_absolute_difference_as_percent_of_the_mean_size": 10.4, "mean_absolute_difference_in_changes_between_members_as_percent_of_their_mean_size": 0.3}}}, {"quantity": "the mean surface stress, in N/m", "methods_and_checks": [{"for": ["bare"], "about": "Single points, in VASP unless another code is named, on r²SCAN+rVV10 structures that the learned potential PET-MAD searched, at 0 K with static nuclei. One-shot HSE06 is HSE06's energy and levels on r²SCAN+rVV10's orbitals, without self-consistency. It hasn't been checked against measurements. A search with twice the effort, from another seed, found a lower form, by over 0.02 J/m², in 0 of 40 bare films that keep their phase. The largest gain was 0.00 J/m², or 0% of their mean surface energy. The records give the forms so found, but a film with no such start may have missed as much."}, {"for": ["1 × (H2O taken up) on each face", "2 × (H2O taken up) on each face", "3 × (H2O taken up) on each face", "4 × (H2O taken up) on each face", "5 × (H2O taken up) on each face", "6 × (H2O taken up) on each face", "1 × (HF taken up) on each face", "4 × (HF taken up) on each face", "1 × (HCl taken up) on each face", "3 × (HCl taken up) on each face", "1 × (NH3 taken up) on each face", "3 × (NH3 taken up) on each face", "1 × (O replaced by 2 F) on each face", "2 × (O replaced by 2 F) on each face", "4 × (O replaced by 2 F) on each face", "1 × (O replaced by 2 Cl) on each face", "2 × (O replaced by NH) on each face", "4 × (O replaced by NH) on each face", "1 × (3 O replaced by 2 N) on each face", "1 × (O added as a peroxide) on each face", "4 × (O added as a peroxide) on each face"], "about": "Single points, in VASP unless another code is named, on r²SCAN+rVV10 structures that the learned potential PET-MAD searched, at 0 K with static nuclei. One-shot HSE06 is HSE06's energy and levels on r²SCAN+rVV10's orbitals, without self-consistency. It hasn't been checked against measurements. A search with twice the effort, from another seed, found a lower form, by over 0.02 J/m², in 3 of 34 films with an ending or moved ions that keep their phase. The largest gain was 0.09 J/m², or 8% of their mean surface energy. The records give the forms so found, but a film with no such start may have missed as much."}], "members": [{"member": "bare", "r²SCAN+rVV10": 3.19}, {"member": "1 × (H2O taken up) on each face", "r²SCAN+rVV10": 3.02}, {"member": "2 × (H2O taken up) on each face", "r²SCAN+rVV10": 2.11}, {"member": "3 × (H2O taken up) on each face", "r²SCAN+rVV10": 1.15}, {"member": "4 × (H2O taken up) on each face", "note": "Some of its molecules are on no cation, and its levels depend on how those are turned, so they aren't compared.", "r²SCAN+rVV10": 1.38}, {"member": "5 × (H2O taken up) on each face", "note": "Some of its molecules are on no cation, and its levels depend on how those are turned, so they aren't compared.", "r²SCAN+rVV10": 1.24}, {"member": "6 × (H2O taken up) on each face", "note": "Some of its molecules are on no cation, and its levels depend on how those are turned, so they aren't compared.", "r²SCAN+rVV10": 1.34}, {"member": "1 × (HF taken up) on each face", "r²SCAN+rVV10": 3.17}, {"member": "4 × (HF taken up) on each face", "r²SCAN+rVV10": -0.5}, {"member": "1 × (HCl taken up) on each face", "r²SCAN+rVV10": 2.55}, {"member": "3 × (HCl taken up) on each face", "r²SCAN+rVV10": -2.92}, {"member": "1 × (NH3 taken up) on each face", "r²SCAN+rVV10": 3.34}, {"member": "3 × (NH3 taken up) on each face", "r²SCAN+rVV10": 0.55}, {"member": "1 × (O replaced by 2 F) on each face", "r²SCAN+rVV10": 3.27}, {"member": "2 × (O replaced by 2 F) on each face", "r²SCAN+rVV10": 0.92}, {"member": "4 × (O replaced by 2 F) on each face", "note": "It lies on another cut of the crystal than the one that breaks the fewest bonds, on which it ended higher or left its phase. Its cut leaves part of a rumpled layer on each face, so each of its layers here joins parts of two. Like films may lie on either cut, and a difference between them can be mainly due to that. The bare film that its change counts from lies on another cut of the crystal, so that change includes rearranging the film from one cut to the other. Its cut leaves two unlike faces.", "r²SCAN+rVV10": 0.05}, {"member": "1 × (O replaced by 2 Cl) on each face", "r²SCAN+rVV10": 1.32}, {"member": "2 × (O replaced by NH) on each face", "r²SCAN+rVV10": 3.09}, {"member": "4 × (O replaced by NH) on each face", "r²SCAN+rVV10": 1.83}, {"member": "1 × (3 O replaced by 2 N) on each face", "r²SCAN+rVV10": 3.78}, {"member": "1 × (O added as a peroxide) on each face", "r²SCAN+rVV10": 1.49}, {"member": "4 × (O added as a peroxide) on each face", "r²SCAN+rVV10": -1.93}]}, {"quantity": "the mean surface energy of its two faces, against free H2O at 0 K, in J/m²", "methods_and_checks": ["Single points, in VASP unless another code is named, on r²SCAN+rVV10 structures that the learned potential PET-MAD searched, at 0 K with static nuclei. One-shot HSE06 is HSE06's energy and levels on r²SCAN+rVV10's orbitals, without self-consistency. r²SCAN+rVV10's adsorption energies of water, with no vibrations, against 10 heats measured on oxides' powders: 39% off on average (our mark is 25%), and 10 are too large in size; the changes between them are 59% off (mark 50%), and 26 of 33 go the right way. This missed our marks. r²SCAN+rVV10's adsorption energies of water and ammonia, with no vibrations, against 6 from thermal desorption off single faces of TiO2 and MgO: 24% off on average (our mark is 25%), and 5 are too large in size; the changes between them are 40% off (mark 50%), and 6 of 6 go the right way. This met our marks. r²SCAN+rVV10's surface energies with water, against 7 measured on powders: 62% off on average (our mark is 25%), and 0 are too large in size; the changes between them are 92% off (mark 50%), and 13 of 17 go the right way. This missed our marks. A search with twice the effort, from another seed, found a lower form, by over 0.02 J/m², in 3 of 34 films with an ending or moved ions that keep their phase. The largest gain was 0.09 J/m², or 8% of their mean surface energy. The records give the forms so found, but a film with no such start may have missed as much."], "members": [{"member": "1 × (H2O taken up) on each face", "r²SCAN+rVV10": 0.873, "r²SCAN": 0.698, "PBEsol": 0.644, "LDA": 0.714, "one-shot HSE06": 0.658}, {"member": "2 × (H2O taken up) on each face", "r²SCAN+rVV10": 0.352, "r²SCAN": 0.221, "PBEsol": 0.171, "LDA": 0.118, "one-shot HSE06": 0.226}, {"member": "3 × (H2O taken up) on each face", "r²SCAN+rVV10": -0.069, "r²SCAN": -0.142, "PBEsol": -0.202, "LDA": -0.402, "one-shot HSE06": -0.066}, {"member": "4 × (H2O taken up) on each face", "note": "Some of its molecules are on no cation, and its levels depend on how those are turned, so they aren't compared.", "r²SCAN+rVV10": -0.395, "r²SCAN": -0.425, "PBEsol": -0.519, "LDA": -0.842, "one-shot HSE06": -0.303}, {"member": "5 × (H2O taken up) on each face", "note": "Some of its molecules are on no cation, and its levels depend on how those are turned, so they aren't compared.", "r²SCAN+rVV10": -0.708, "r²SCAN": -0.688, "PBEsol": -0.826, "LDA": -1.299, "one-shot HSE06": -0.504}, {"member": "6 × (H2O taken up) on each face", "note": "Some of its molecules are on no cation, and its levels depend on how those are turned, so they aren't compared.", "r²SCAN+rVV10": -0.966, "r²SCAN": -0.909, "PBEsol": -1.044, "LDA": -1.61, "one-shot HSE06": -0.682}], "agreement": {"margin": 0.02, "all methods": {"on_each_member's_sign": {"agree": 6, "disagree": 0}, "on_each_pair's_order": {"agree": 15, "disagree": 0}}, "r²SCAN against r²SCAN+rVV10": {"on_each_member's_sign": {"agree": 6, "disagree": 0}, "on_each_pair's_order": {"agree": 15, "disagree": 0}, "mean_difference": -0.0553, "mean_absolute_difference_as_percent_of_the_mean_size": 14.5, "mean_absolute_difference_in_changes_between_members_as_percent_of_their_mean_size": 13.0}, "PBEsol against r²SCAN+rVV10": {"on_each_member's_sign": {"agree": 6, "disagree": 0}, "on_each_pair's_order": {"agree": 15, "disagree": 0}, "mean_difference": -0.144, "mean_absolute_difference_as_percent_of_the_mean_size": 25.7, "mean_absolute_difference_in_changes_between_members_as_percent_of_their_mean_size": 7.5}, "LDA against r²SCAN+rVV10": {"on_each_member's_sign": {"agree": 6, "disagree": 0}, "on_each_pair's_order": {"agree": 15, "disagree": 0}, "mean_difference": -0.401, "mean_absolute_difference_as_percent_of_the_mean_size": 71.6, "mean_absolute_difference_in_changes_between_members_as_percent_of_their_mean_size": 28.4}, "one-shot HSE06 against r²SCAN+rVV10": {"on_each_member's_sign": {"agree": 6, "disagree": 0}, "on_each_pair's_order": {"agree": 15, "disagree": 0}, "mean_difference": 0.0403, "mean_absolute_difference_as_percent_of_the_mean_size": 27.5, "mean_absolute_difference_in_changes_between_members_as_percent_of_their_mean_size": 28.1}}}, {"quantity": "the film's energy over the compound's usual crystal, against free H2O at 0 K, in meV per cation", "methods_and_checks": ["Single points, in VASP unless another code is named, on r²SCAN+rVV10 structures that the learned potential PET-MAD searched, at 0 K with static nuclei. One-shot HSE06 is HSE06's energy and levels on r²SCAN+rVV10's orbitals, without self-consistency. r²SCAN+rVV10's adsorption energies of water, with no vibrations, against 10 heats measured on oxides' powders: 39% off on average (our mark is 25%), and 10 are too large in size; the changes between them are 59% off (mark 50%), and 26 of 33 go the right way. This missed our marks. r²SCAN+rVV10's adsorption energies of water and ammonia, with no vibrations, against 6 from thermal desorption off single faces of TiO2 and MgO: 24% off on average (our mark is 25%), and 5 are too large in size; the changes between them are 40% off (mark 50%), and 6 of 6 go the right way. This met our marks. r²SCAN+rVV10's surface energies with water, against 7 measured on powders: 62% off on average (our mark is 25%), and 0 are too large in size; the changes between them are 92% off (mark 50%), and 13 of 17 go the right way. This missed our marks. A search with twice the effort, from another seed, found a lower form, by over 0.02 J/m², in 3 of 34 films with an ending or moved ions that keep their phase. The largest gain was 0.09 J/m², or 8% of their mean surface energy. The records give the forms so found, but a film with no such start may have missed as much."], "members": [{"member": "1 × (H2O taken up) on each face", "r²SCAN+rVV10": 237.3, "r²SCAN": 189.9, "PBEsol": 175.1, "LDA": 194.1, "one-shot HSE06": 178.9}, {"member": "2 × (H2O taken up) on each face", "r²SCAN+rVV10": 95.8, "r²SCAN": 60.1, "PBEsol": 46.5, "LDA": 32.0, "one-shot HSE06": 61.4}, {"member": "3 × (H2O taken up) on each face", "r²SCAN+rVV10": -18.8, "r²SCAN": -38.6, "PBEsol": -55.0, "LDA": -109.4, "one-shot HSE06": -17.9}, {"member": "4 × (H2O taken up) on each face", "note": "Some of its molecules are on no cation, and its levels depend on how those are turned, so they aren't compared.", "r²SCAN+rVV10": -107.4, "r²SCAN": -115.5, "PBEsol": -141.1, "LDA": -229.0, "one-shot HSE06": -82.3}, {"member": "5 × (H2O taken up) on each face", "note": "Some of its molecules are on no cation, and its levels depend on how those are turned, so they aren't compared.", "r²SCAN+rVV10": -192.5, "r²SCAN": -187.2, "PBEsol": -224.4, "LDA": -353.1, "one-shot HSE06": -137.1}, {"member": "6 × (H2O taken up) on each face", "note": "Some of its molecules are on no cation, and its levels depend on how those are turned, so they aren't compared.", "r²SCAN+rVV10": -262.5, "r²SCAN": -247.1, "PBEsol": -283.8, "LDA": -437.8, "one-shot HSE06": -185.5}], "agreement": {"margin": 3.0, "all methods": {"on_each_member's_sign": {"agree": 6, "disagree": 0}, "on_each_pair's_order": {"agree": 15, "disagree": 0}}, "r²SCAN against r²SCAN+rVV10": {"on_each_member's_sign": {"agree": 6, "disagree": 0}, "on_each_pair's_order": {"agree": 15, "disagree": 0}, "mean_difference": -15.0, "mean_absolute_difference_as_percent_of_the_mean_size": 14.4, "mean_absolute_difference_in_changes_between_members_as_percent_of_their_mean_size": 13.0}, "PBEsol against r²SCAN+rVV10": {"on_each_member's_sign": {"agree": 6, "disagree": 0}, "on_each_pair's_order": {"agree": 15, "disagree": 0}, "mean_difference": -39.1, "mean_absolute_difference_as_percent_of_the_mean_size": 25.7, "mean_absolute_difference_in_changes_between_members_as_percent_of_their_mean_size": 7.5}, "LDA against r²SCAN+rVV10": {"on_each_member's_sign": {"agree": 6, "disagree": 0}, "on_each_pair's_order": {"agree": 15, "disagree": 0}, "mean_difference": -109.0, "mean_absolute_difference_as_percent_of_the_mean_size": 71.7, "mean_absolute_difference_in_changes_between_members_as_percent_of_their_mean_size": 28.4}, "one-shot HSE06 against r²SCAN+rVV10": {"on_each_member's_sign": {"agree": 6, "disagree": 0}, "on_each_pair's_order": {"agree": 15, "disagree": 0}, "mean_difference": 10.9, "mean_absolute_difference_as_percent_of_the_mean_size": 27.5, "mean_absolute_difference_in_changes_between_members_as_percent_of_their_mean_size": 28.1}}}, {"quantity": "the energy of the change from the bare film, against free H2O at 0 K, in eV for each (H2O taken up)", "methods_and_checks": ["Single points, in VASP unless another code is named, on r²SCAN+rVV10 structures that the learned potential PET-MAD searched, at 0 K with static nuclei. One-shot HSE06 is HSE06's energy and levels on r²SCAN+rVV10's orbitals, without self-consistency. r²SCAN+rVV10's adsorption energies of water, with no vibrations, against 10 heats measured on oxides' powders: 39% off on average (our mark is 25%), and 10 are too large in size; the changes between them are 59% off (mark 50%), and 26 of 33 go the right way. This missed our marks. r²SCAN+rVV10's adsorption energies of water and ammonia, with no vibrations, against 6 from thermal desorption off single faces of TiO2 and MgO: 24% off on average (our mark is 25%), and 5 are too large in size; the changes between them are 40% off (mark 50%), and 6 of 6 go the right way. This met our marks. r²SCAN+rVV10's surface energies with water, against 7 measured on powders: 62% off on average (our mark is 25%), and 0 are too large in size; the changes between them are 92% off (mark 50%), and 13 of 17 go the right way. This missed our marks. A search with twice the effort, from another seed, found a lower form, by over 0.02 J/m², in 3 of 34 films with an ending or moved ions that keep their phase. The largest gain was 0.09 J/m², or 8% of their mean surface energy. The records give the forms so found, but a film with no such start may have missed as much."], "members": [{"member": "1 × (H2O taken up) on each face", "r²SCAN+rVV10": -1.718, "r²SCAN": -1.534, "PBEsol": -1.453, "LDA": -1.856, "one-shot HSE06": -1.284}, {"member": "2 × (H2O taken up) on each face", "r²SCAN+rVV10": -1.567, "r²SCAN": -1.416, "PBEsol": -1.37, "LDA": -1.739, "one-shot HSE06": -1.229}, {"member": "3 × (H2O taken up) on each face", "r²SCAN+rVV10": -1.426, "r²SCAN": -1.273, "PBEsol": -1.251, "LDA": -1.63, "one-shot HSE06": -1.084}, {"member": "4 × (H2O taken up) on each face", "note": "Some of its molecules are on no cation, and its levels depend on how those are turned, so they aren't compared.", "r²SCAN+rVV10": -1.291, "r²SCAN": -1.147, "PBEsol": -1.154, "LDA": -1.522, "one-shot HSE06": -0.974}, {"member": "5 × (H2O taken up) on each face", "note": "Some of its molecules are on no cation, and its levels depend on how those are turned, so they aren't compared.", "r²SCAN+rVV10": -1.203, "r²SCAN": -1.061, "PBEsol": -1.09, "LDA": -1.466, "one-shot HSE06": -0.889}, {"member": "6 × (H2O taken up) on each face", "note": "Some of its molecules are on no cation, and its levels depend on how those are turned, so they aren't compared.", "r²SCAN+rVV10": -1.119, "r²SCAN": -0.984, "PBEsol": -1.007, "LDA": -1.362, "one-shot HSE06": -0.821}], "agreement": {"margin": 0.03, "all methods": {"on_each_member's_sign": {"agree": 6, "disagree": 0}, "on_each_pair's_order": {"agree": 15, "disagree": 0}}, "r²SCAN against r²SCAN+rVV10": {"on_each_member's_sign": {"agree": 6, "disagree": 0}, "on_each_pair's_order": {"agree": 15, "disagree": 0}, "mean_difference": 0.151, "mean_absolute_difference_as_percent_of_the_mean_size": 10.9, "mean_absolute_difference_in_changes_between_members_as_percent_of_their_mean_size": 6.8}, "PBEsol against r²SCAN+rVV10": {"on_each_member's_sign": {"agree": 6, "disagree": 0}, "on_each_pair's_order": {"agree": 15, "disagree": 0}, "mean_difference": 0.166, "mean_absolute_difference_as_percent_of_the_mean_size": 12.0, "mean_absolute_difference_in_changes_between_members_as_percent_of_their_mean_size": 25.0}, "LDA against r²SCAN+rVV10": {"on_each_member's_sign": {"agree": 6, "disagree": 0}, "on_each_pair's_order": {"agree": 15, "disagree": 0}, "mean_difference": -0.209, "mean_absolute_difference_as_percent_of_the_mean_size": 15.0, "mean_absolute_difference_in_changes_between_members_as_percent_of_their_mean_size": 20.5}, "one-shot HSE06 against r²SCAN+rVV10": {"on_each_member's_sign": {"agree": 6, "disagree": 0}, "on_each_pair's_order": {"agree": 15, "disagree": 0}, "mean_difference": 0.34, "mean_absolute_difference_as_percent_of_the_mean_size": 24.5, "mean_absolute_difference_in_changes_between_members_as_percent_of_their_mean_size": 18.6}}}, {"quantity": "the mean surface energy of its two faces, against free HF at 0 K, in J/m²", "methods_and_checks": ["Single points, in VASP unless another code is named, on r²SCAN+rVV10 structures that the learned potential PET-MAD searched, at 0 K with static nuclei. One-shot HSE06 is HSE06's energy and levels on r²SCAN+rVV10's orbitals, without self-consistency. It hasn't been checked against measurements. A search with twice the effort, from another seed, found a lower form, by over 0.02 J/m², in 3 of 34 films with an ending or moved ions that keep their phase. The largest gain was 0.09 J/m², or 8% of their mean surface energy. The records give the forms so found, but a film with no such start may have missed as much."], "members": [{"member": "1 × (HF taken up) on each face", "r²SCAN+rVV10": 0.682, "r²SCAN": 0.496, "PBEsol": 0.475, "LDA": 0.57, "one-shot HSE06": 0.454}, {"member": "4 × (HF taken up) on each face", "r²SCAN+rVV10": -1.059, "r²SCAN": -1.119, "PBEsol": -1.004, "LDA": -1.328, "one-shot HSE06": -0.922}], "agreement": {"margin": 0.02, "all methods": {"on_each_member's_sign": {"agree": 2, "disagree": 0}, "on_each_pair's_order": {"agree": 1, "disagree": 0}}, "r²SCAN against r²SCAN+rVV10": {"on_each_member's_sign": {"agree": 2, "disagree": 0}, "on_each_pair's_order": {"agree": 1, "disagree": 0}, "mean_difference": -0.123, "mean_absolute_difference_as_percent_of_the_mean_size": 14.1, "mean_absolute_difference_in_changes_between_members_as_percent_of_their_mean_size": 7.2}, "PBEsol against r²SCAN+rVV10": {"on_each_member's_sign": {"agree": 2, "disagree": 0}, "on_each_pair's_order": {"agree": 1, "disagree": 0}, "mean_difference": -0.076, "mean_absolute_difference_as_percent_of_the_mean_size": 15.0, "mean_absolute_difference_in_changes_between_members_as_percent_of_their_mean_size": 15.0}, "LDA against r²SCAN+rVV10": {"on_each_member's_sign": {"agree": 2, "disagree": 0}, "on_each_pair's_order": {"agree": 1, "disagree": 0}, "mean_difference": -0.191, "mean_absolute_difference_as_percent_of_the_mean_size": 21.9, "mean_absolute_difference_in_changes_between_members_as_percent_of_their_mean_size": 9.0}, "one-shot HSE06 against r²SCAN+rVV10": {"on_each_member's_sign": {"agree": 2, "disagree": 0}, "on_each_pair's_order": {"agree": 1, "disagree": 0}, "mean_difference": -0.0455, "mean_absolute_difference_as_percent_of_the_mean_size": 21.0, "mean_absolute_difference_in_changes_between_members_as_percent_of_their_mean_size": 21.0}}}, {"quantity": "the film's energy over the compound's usual crystal, against free HF at 0 K, in meV per cation", "methods_and_checks": ["Single points, in VASP unless another code is named, on r²SCAN+rVV10 structures that the learned potential PET-MAD searched, at 0 K with static nuclei. One-shot HSE06 is HSE06's energy and levels on r²SCAN+rVV10's orbitals, without self-consistency. It hasn't been checked against measurements. A search with twice the effort, from another seed, found a lower form, by over 0.02 J/m², in 3 of 34 films with an ending or moved ions that keep their phase. The largest gain was 0.09 J/m², or 8% of their mean surface energy. The records give the forms so found, but a film with no such start may have missed as much."], "members": [{"member": "1 × (HF taken up) on each face", "r²SCAN+rVV10": 185.3, "r²SCAN": 134.8, "PBEsol": 129.2, "LDA": 154.9, "one-shot HSE06": 123.3}, {"member": "4 × (HF taken up) on each face", "r²SCAN+rVV10": -287.9, "r²SCAN": -304.2, "PBEsol": -273.1, "LDA": -361.1, "one-shot HSE06": -250.7}], "agreement": {"margin": 3.0, "all methods": {"on_each_member's_sign": {"agree": 2, "disagree": 0}, "on_each_pair's_order": {"agree": 1, "disagree": 0}}, "r²SCAN against r²SCAN+rVV10": {"on_each_member's_sign": {"agree": 2, "disagree": 0}, "on_each_pair's_order": {"agree": 1, "disagree": 0}, "mean_difference": -33.4, "mean_absolute_difference_as_percent_of_the_mean_size": 14.1, "mean_absolute_difference_in_changes_between_members_as_percent_of_their_mean_size": 7.2}, "PBEsol against r²SCAN+rVV10": {"on_each_member's_sign": {"agree": 2, "disagree": 0}, "on_each_pair's_order": {"agree": 1, "disagree": 0}, "mean_difference": -20.7, "mean_absolute_difference_as_percent_of_the_mean_size": 15.0, "mean_absolute_difference_in_changes_between_members_as_percent_of_their_mean_size": 15.0}, "LDA against r²SCAN+rVV10": {"on_each_member's_sign": {"agree": 2, "disagree": 0}, "on_each_pair's_order": {"agree": 1, "disagree": 0}, "mean_difference": -51.8, "mean_absolute_difference_as_percent_of_the_mean_size": 21.9, "mean_absolute_difference_in_changes_between_members_as_percent_of_their_mean_size": 9.0}, "one-shot HSE06 against r²SCAN+rVV10": {"on_each_member's_sign": {"agree": 2, "disagree": 0}, "on_each_pair's_order": {"agree": 1, "disagree": 0}, "mean_difference": -12.4, "mean_absolute_difference_as_percent_of_the_mean_size": 21.0, "mean_absolute_difference_in_changes_between_members_as_percent_of_their_mean_size": 21.0}}}, {"quantity": "the energy of the change from the bare film, against free HF at 0 K, in eV for each (HF taken up)", "methods_and_checks": ["Single points, in VASP unless another code is named, on r²SCAN+rVV10 structures that the learned potential PET-MAD searched, at 0 K with static nuclei. One-shot HSE06 is HSE06's energy and levels on r²SCAN+rVV10's orbitals, without self-consistency. It hasn't been checked against measurements. A search with twice the effort, from another seed, found a lower form, by over 0.02 J/m², in 3 of 34 films with an ending or moved ions that keep their phase. The largest gain was 0.09 J/m², or 8% of their mean surface energy. The records give the forms so found, but a film with no such start may have missed as much."], "members": [{"member": "1 × (HF taken up) on each face", "r²SCAN+rVV10": -2.238, "r²SCAN": -2.085, "PBEsol": -1.912, "LDA": -2.248, "one-shot HSE06": -1.84}, {"member": "4 × (HF taken up) on each face", "r²SCAN+rVV10": -1.742, "r²SCAN": -1.619, "PBEsol": -1.484, "LDA": -1.852, "one-shot HSE06": -1.395}], "agreement": {"margin": 0.03, "all methods": {"on_each_member's_sign": {"agree": 2, "disagree": 0}, "on_each_pair's_order": {"agree": 1, "disagree": 0}}, "r²SCAN against r²SCAN+rVV10": {"on_each_member's_sign": {"agree": 2, "disagree": 0}, "on_each_pair's_order": {"agree": 1, "disagree": 0}, "mean_difference": 0.138, "mean_absolute_difference_as_percent_of_the_mean_size": 6.9, "mean_absolute_difference_in_changes_between_members_as_percent_of_their_mean_size": 6.0}, "PBEsol against r²SCAN+rVV10": {"on_each_member's_sign": {"agree": 2, "disagree": 0}, "on_each_pair's_order": {"agree": 1, "disagree": 0}, "mean_difference": 0.292, "mean_absolute_difference_as_percent_of_the_mean_size": 14.7, "mean_absolute_difference_in_changes_between_members_as_percent_of_their_mean_size": 13.7}, "LDA against r²SCAN+rVV10": {"on_each_member's_sign": {"agree": 2, "disagree": 0}, "on_each_pair's_order": {"agree": 1, "disagree": 0}, "mean_difference": -0.06, "mean_absolute_difference_as_percent_of_the_mean_size": 3.0, "mean_absolute_difference_in_changes_between_members_as_percent_of_their_mean_size": 20.2}, "one-shot HSE06 against r²SCAN+rVV10": {"on_each_member's_sign": {"agree": 2, "disagree": 0}, "on_each_pair's_order": {"agree": 1, "disagree": 0}, "mean_difference": 0.372, "mean_absolute_difference_as_percent_of_the_mean_size": 18.7, "mean_absolute_difference_in_changes_between_members_as_percent_of_their_mean_size": 10.3}}}, {"quantity": "the mean surface energy of its two faces, against free HCl at 0 K, in J/m²", "methods_and_checks": ["Single points, in VASP unless another code is named, on r²SCAN+rVV10 structures that the learned potential PET-MAD searched, at 0 K with static nuclei. One-shot HSE06 is HSE06's energy and levels on r²SCAN+rVV10's orbitals, without self-consistency. It hasn't been checked against measurements. A search with twice the effort, from another seed, found a lower form, by over 0.02 J/m², in 3 of 34 films with an ending or moved ions that keep their phase. The largest gain was 0.09 J/m², or 8% of their mean surface energy. The records give the forms so found, but a film with no such start may have missed as much."], "members": [{"member": "1 × (HCl taken up) on each face", "r²SCAN+rVV10": 0.682, "r²SCAN": 0.525, "PBEsol": 0.479, "LDA": 0.561, "one-shot HSE06": 0.46}, {"member": "3 × (HCl taken up) on each face", "r²SCAN+rVV10": -0.186, "r²SCAN": -0.201, "PBEsol": -0.281, "LDA": -0.507, "one-shot HSE06": -0.176}], "agreement": {"margin": 0.02, "all methods": {"on_each_member's_sign": {"agree": 2, "disagree": 0}, "on_each_pair's_order": {"agree": 1, "disagree": 0}}, "r²SCAN against r²SCAN+rVV10": {"on_each_member's_sign": {"agree": 2, "disagree": 0}, "on_each_pair's_order": {"agree": 1, "disagree": 0}, "mean_difference": -0.086, "mean_absolute_difference_as_percent_of_the_mean_size": 19.8, "mean_absolute_difference_in_changes_between_members_as_percent_of_their_mean_size": 16.4}, "PBEsol against r²SCAN+rVV10": {"on_each_member's_sign": {"agree": 2, "disagree": 0}, "on_each_pair's_order": {"agree": 1, "disagree": 0}, "mean_difference": -0.149, "mean_absolute_difference_as_percent_of_the_mean_size": 34.3, "mean_absolute_difference_in_changes_between_members_as_percent_of_their_mean_size": 12.4}, "LDA against r²SCAN+rVV10": {"on_each_member's_sign": {"agree": 2, "disagree": 0}, "on_each_pair's_order": {"agree": 1, "disagree": 0}, "mean_difference": -0.221, "mean_absolute_difference_as_percent_of_the_mean_size": 50.9, "mean_absolute_difference_in_changes_between_members_as_percent_of_their_mean_size": 23.0}, "one-shot HSE06 against r²SCAN+rVV10": {"on_each_member's_sign": {"agree": 2, "disagree": 0}, "on_each_pair's_order": {"agree": 1, "disagree": 0}, "mean_difference": -0.106, "mean_absolute_difference_as_percent_of_the_mean_size": 26.7, "mean_absolute_difference_in_changes_between_members_as_percent_of_their_mean_size": 26.7}}}, {"quantity": "the film's energy over the compound's usual crystal, against free HCl at 0 K, in meV per cation", "methods_and_checks": ["Single points, in VASP unless another code is named, on r²SCAN+rVV10 structures that the learned potential PET-MAD searched, at 0 K with static nuclei. One-shot HSE06 is HSE06's energy and levels on r²SCAN+rVV10's orbitals, without self-consistency. It hasn't been checked against measurements. A search with twice the effort, from another seed, found a lower form, by over 0.02 J/m², in 3 of 34 films with an ending or moved ions that keep their phase. The largest gain was 0.09 J/m², or 8% of their mean surface energy. The records give the forms so found, but a film with no such start may have missed as much."], "members": [{"member": "1 × (HCl taken up) on each face", "r²SCAN+rVV10": 185.5, "r²SCAN": 142.8, "PBEsol": 130.3, "LDA": 152.4, "one-shot HSE06": 125.0}, {"member": "3 × (HCl taken up) on each face", "r²SCAN+rVV10": -50.6, "r²SCAN": -54.6, "PBEsol": -76.5, "LDA": -137.8, "one-shot HSE06": -47.8}], "agreement": {"margin": 3.0, "all methods": {"on_each_member's_sign": {"agree": 2, "disagree": 0}, "on_each_pair's_order": {"agree": 1, "disagree": 0}}, "r²SCAN against r²SCAN+rVV10": {"on_each_member's_sign": {"agree": 2, "disagree": 0}, "on_each_pair's_order": {"agree": 1, "disagree": 0}, "mean_difference": -23.3, "mean_absolute_difference_as_percent_of_the_mean_size": 19.8, "mean_absolute_difference_in_changes_between_members_as_percent_of_their_mean_size": 16.4}, "PBEsol against r²SCAN+rVV10": {"on_each_member's_sign": {"agree": 2, "disagree": 0}, "on_each_pair's_order": {"agree": 1, "disagree": 0}, "mean_difference": -40.5, "mean_absolute_difference_as_percent_of_the_mean_size": 34.3, "mean_absolute_difference_in_changes_between_members_as_percent_of_their_mean_size": 12.4}, "LDA against r²SCAN+rVV10": {"on_each_member's_sign": {"agree": 2, "disagree": 0}, "on_each_pair's_order": {"agree": 1, "disagree": 0}, "mean_difference": -60.2, "mean_absolute_difference_as_percent_of_the_mean_size": 51.0, "mean_absolute_difference_in_changes_between_members_as_percent_of_their_mean_size": 22.9}, "one-shot HSE06 against r²SCAN+rVV10": {"on_each_member's_sign": {"agree": 2, "disagree": 0}, "on_each_pair's_order": {"agree": 1, "disagree": 0}, "mean_difference": -28.8, "mean_absolute_difference_as_percent_of_the_mean_size": 26.8, "mean_absolute_difference_in_changes_between_members_as_percent_of_their_mean_size": 26.8}}}, {"quantity": "the energy of the change from the bare film, against free HCl at 0 K, in eV for each (HCl taken up)", "methods_and_checks": ["Single points, in VASP unless another code is named, on r²SCAN+rVV10 structures that the learned potential PET-MAD searched, at 0 K with static nuclei. One-shot HSE06 is HSE06's energy and levels on r²SCAN+rVV10's orbitals, without self-consistency. It hasn't been checked against measurements. A search with twice the effort, from another seed, found a lower form, by over 0.02 J/m², in 3 of 34 films with an ending or moved ions that keep their phase. The largest gain was 0.09 J/m², or 8% of their mean surface energy. The records give the forms so found, but a film with no such start may have missed as much."], "members": [{"member": "1 × (HCl taken up) on each face", "r²SCAN+rVV10": -2.236, "r²SCAN": -2.005, "PBEsol": -1.901, "LDA": -2.273, "one-shot HSE06": -1.823}, {"member": "3 × (HCl taken up) on each face", "r²SCAN+rVV10": -1.532, "r²SCAN": -1.326, "PBEsol": -1.323, "LDA": -1.725, "one-shot HSE06": -1.183}], "agreement": {"margin": 0.03, "all methods": {"on_each_member's_sign": {"agree": 2, "disagree": 0}, "on_each_pair's_order": {"agree": 1, "disagree": 0}}, "r²SCAN against r²SCAN+rVV10": {"on_each_member's_sign": {"agree": 2, "disagree": 0}, "on_each_pair's_order": {"agree": 1, "disagree": 0}, "mean_difference": 0.219, "mean_absolute_difference_as_percent_of_the_mean_size": 11.6, "mean_absolute_difference_in_changes_between_members_as_percent_of_their_mean_size": 3.6}, "PBEsol against r²SCAN+rVV10": {"on_each_member's_sign": {"agree": 2, "disagree": 0}, "on_each_pair's_order": {"agree": 1, "disagree": 0}, "mean_difference": 0.272, "mean_absolute_difference_as_percent_of_the_mean_size": 14.4, "mean_absolute_difference_in_changes_between_members_as_percent_of_their_mean_size": 17.9}, "LDA against r²SCAN+rVV10": {"on_each_member's_sign": {"agree": 2, "disagree": 0}, "on_each_pair's_order": {"agree": 1, "disagree": 0}, "mean_difference": -0.115, "mean_absolute_difference_as_percent_of_the_mean_size": 6.1, "mean_absolute_difference_in_changes_between_members_as_percent_of_their_mean_size": 22.2}, "one-shot HSE06 against r²SCAN+rVV10": {"on_each_member's_sign": {"agree": 2, "disagree": 0}, "on_each_pair's_order": {"agree": 1, "disagree": 0}, "mean_difference": 0.381, "mean_absolute_difference_as_percent_of_the_mean_size": 20.2, "mean_absolute_difference_in_changes_between_members_as_percent_of_their_mean_size": 9.1}}}, {"quantity": "the mean surface energy of its two faces, against free NH3 at 0 K, in J/m²", "methods_and_checks": ["Single points, in VASP unless another code is named, on r²SCAN+rVV10 structures that the learned potential PET-MAD searched, at 0 K with static nuclei. One-shot HSE06 is HSE06's energy and levels on r²SCAN+rVV10's orbitals, without self-consistency. r²SCAN+rVV10's adsorption energies of water, with no vibrations, against 10 heats measured on oxides' powders: 39% off on average (our mark is 25%), and 10 are too large in size; the changes between them are 59% off (mark 50%), and 26 of 33 go the right way. This missed our marks. r²SCAN+rVV10's adsorption energies of water and ammonia, with no vibrations, against 6 from thermal desorption off single faces of TiO2 and MgO: 24% off on average (our mark is 25%), and 5 are too large in size; the changes between them are 40% off (mark 50%), and 6 of 6 go the right way. This met our marks. r²SCAN+rVV10's surface energies with water, against 7 measured on powders: 62% off on average (our mark is 25%), and 0 are too large in size; the changes between them are 92% off (mark 50%), and 13 of 17 go the right way. This missed our marks. A search with twice the effort, from another seed, found a lower form, by over 0.02 J/m², in 3 of 34 films with an ending or moved ions that keep their phase. The largest gain was 0.09 J/m², or 8% of their mean surface energy. The records give the forms so found, but a film with no such start may have missed as much."], "members": [{"member": "1 × (NH3 taken up) on each face", "r²SCAN+rVV10": 0.989, "r²SCAN": 0.808, "PBEsol": 0.728, "LDA": 0.83, "one-shot HSE06": 0.741}, {"member": "3 × (NH3 taken up) on each face", "r²SCAN+rVV10": 0.29, "r²SCAN": 0.246, "PBEsol": 0.167, "LDA": -0.019, "one-shot HSE06": 0.291}], "agreement": {"margin": 0.02, "all methods": {"on_each_member's_sign": {"agree": 1, "disagree": 0, "too_close_to_tell": 1}, "on_each_pair's_order": {"agree": 1, "disagree": 0}}, "r²SCAN against r²SCAN+rVV10": {"on_each_member's_sign": {"agree": 2, "disagree": 0}, "on_each_pair's_order": {"agree": 1, "disagree": 0}, "mean_difference": -0.112, "mean_absolute_difference_as_percent_of_the_mean_size": 17.6, "mean_absolute_difference_in_changes_between_members_as_percent_of_their_mean_size": 19.6}, "PBEsol against r²SCAN+rVV10": {"on_each_member's_sign": {"agree": 2, "disagree": 0}, "on_each_pair's_order": {"agree": 1, "disagree": 0}, "mean_difference": -0.192, "mean_absolute_difference_as_percent_of_the_mean_size": 30.0, "mean_absolute_difference_in_changes_between_members_as_percent_of_their_mean_size": 19.7}, "LDA against r²SCAN+rVV10": {"on_each_member's_sign": {"agree": 1, "disagree": 0, "too_close_to_tell": 1}, "on_each_pair's_order": {"agree": 1, "disagree": 0}, "mean_difference": -0.234, "mean_absolute_difference_as_percent_of_the_mean_size": 36.6, "mean_absolute_difference_in_changes_between_members_as_percent_of_their_mean_size": 21.5}, "one-shot HSE06 against r²SCAN+rVV10": {"on_each_member's_sign": {"agree": 2, "disagree": 0}, "on_each_pair's_order": {"agree": 1, "disagree": 0}, "mean_difference": -0.123, "mean_absolute_difference_as_percent_of_the_mean_size": 19.5, "mean_absolute_difference_in_changes_between_members_as_percent_of_their_mean_size": 35.6}}}, {"quantity": "the film's energy over the compound's usual crystal, against free NH3 at 0 K, in meV per cation", "methods_and_checks": ["Single points, in VASP unless another code is named, on r²SCAN+rVV10 structures that the learned potential PET-MAD searched, at 0 K with static nuclei. One-shot HSE06 is HSE06's energy and levels on r²SCAN+rVV10's orbitals, without self-consistency. r²SCAN+rVV10's adsorption energies of water, with no vibrations, against 10 heats measured on oxides' powders: 39% off on average (our mark is 25%), and 10 are too large in size; the changes between them are 59% off (mark 50%), and 26 of 33 go the right way. This missed our marks. r²SCAN+rVV10's adsorption energies of water and ammonia, with no vibrations, against 6 from thermal desorption off single faces of TiO2 and MgO: 24% off on average (our mark is 25%), and 5 are too large in size; the changes between them are 40% off (mark 50%), and 6 of 6 go the right way. This met our marks. r²SCAN+rVV10's surface energies with water, against 7 measured on powders: 62% off on average (our mark is 25%), and 0 are too large in size; the changes between them are 92% off (mark 50%), and 13 of 17 go the right way. This missed our marks. A search with twice the effort, from another seed, found a lower form, by over 0.02 J/m², in 3 of 34 films with an ending or moved ions that keep their phase. The largest gain was 0.09 J/m², or 8% of their mean surface energy. The records give the forms so found, but a film with no such start may have missed as much."], "members": [{"member": "1 × (NH3 taken up) on each face", "r²SCAN+rVV10": 269.0, "r²SCAN": 219.8, "PBEsol": 198.0, "LDA": 225.8, "one-shot HSE06": 201.4}, {"member": "3 × (NH3 taken up) on each face", "r²SCAN+rVV10": 78.9, "r²SCAN": 67.0, "PBEsol": 45.4, "LDA": -5.2, "one-shot HSE06": 79.1}], "agreement": {"margin": 3.0, "all methods": {"on_each_member's_sign": {"agree": 1, "disagree": 1}, "on_each_pair's_order": {"agree": 1, "disagree": 0}}, "r²SCAN against r²SCAN+rVV10": {"on_each_member's_sign": {"agree": 2, "disagree": 0}, "on_each_pair's_order": {"agree": 1, "disagree": 0}, "mean_difference": -30.5, "mean_absolute_difference_as_percent_of_the_mean_size": 17.6, "mean_absolute_difference_in_changes_between_members_as_percent_of_their_mean_size": 19.6}, "PBEsol against r²SCAN+rVV10": {"on_each_member's_sign": {"agree": 2, "disagree": 0}, "on_each_pair's_order": {"agree": 1, "disagree": 0}, "mean_difference": -52.2, "mean_absolute_difference_as_percent_of_the_mean_size": 30.0, "mean_absolute_difference_in_changes_between_members_as_percent_of_their_mean_size": 19.7}, "LDA against r²SCAN+rVV10": {"on_each_member's_sign": {"agree": 1, "disagree": 1}, "on_each_pair's_order": {"agree": 1, "disagree": 0}, "mean_difference": -63.6, "mean_absolute_difference_as_percent_of_the_mean_size": 36.6, "mean_absolute_difference_in_changes_between_members_as_percent_of_their_mean_size": 21.5}, "one-shot HSE06 against r²SCAN+rVV10": {"on_each_member's_sign": {"agree": 2, "disagree": 0}, "on_each_pair's_order": {"agree": 1, "disagree": 0}, "mean_difference": -33.7, "mean_absolute_difference_as_percent_of_the_mean_size": 19.5, "mean_absolute_difference_in_changes_between_members_as_percent_of_their_mean_size": 35.7}}}, {"quantity": "the energy of the change from the bare film, against free NH3 at 0 K, in eV for each (NH3 taken up)", "methods_and_checks": ["Single points, in VASP unless another code is named, on r²SCAN+rVV10 structures that the learned potential PET-MAD searched, at 0 K with static nuclei. One-shot HSE06 is HSE06's energy and levels on r²SCAN+rVV10's orbitals, without self-consistency. r²SCAN+rVV10's adsorption energies of water, with no vibrations, against 10 heats measured on oxides' powders: 39% off on average (our mark is 25%), and 10 are too large in size; the changes between them are 59% off (mark 50%), and 26 of 33 go the right way. This missed our marks. r²SCAN+rVV10's adsorption energies of water and ammonia, with no vibrations, against 6 from thermal desorption off single faces of TiO2 and MgO: 24% off on average (our mark is 25%), and 5 are too large in size; the changes between them are 40% off (mark 50%), and 6 of 6 go the right way. This met our marks. r²SCAN+rVV10's surface energies with water, against 7 measured on powders: 62% off on average (our mark is 25%), and 0 are too large in size; the changes between them are 92% off (mark 50%), and 13 of 17 go the right way. This missed our marks. A search with twice the effort, from another seed, found a lower form, by over 0.02 J/m², in 3 of 34 films with an ending or moved ions that keep their phase. The largest gain was 0.09 J/m², or 8% of their mean surface energy. The records give the forms so found, but a film with no such start may have missed as much."], "members": [{"member": "1 × (NH3 taken up) on each face", "r²SCAN+rVV10": -1.401, "r²SCAN": -1.235, "PBEsol": -1.224, "LDA": -1.539, "one-shot HSE06": -1.059}, {"member": "3 × (NH3 taken up) on each face", "r²SCAN+rVV10": -1.101, "r²SCAN": -0.921, "PBEsol": -0.917, "LDA": -1.283, "one-shot HSE06": -0.76}], "agreement": {"margin": 0.03, "all methods": {"on_each_member's_sign": {"agree": 2, "disagree": 0}, "on_each_pair's_order": {"agree": 1, "disagree": 0}}, "r²SCAN against r²SCAN+rVV10": {"on_each_member's_sign": {"agree": 2, "disagree": 0}, "on_each_pair's_order": {"agree": 1, "disagree": 0}, "mean_difference": 0.173, "mean_absolute_difference_as_percent_of_the_mean_size": 13.8, "mean_absolute_difference_in_changes_between_members_as_percent_of_their_mean_size": 4.7}, "PBEsol against r²SCAN+rVV10": {"on_each_member's_sign": {"agree": 2, "disagree": 0}, "on_each_pair's_order": {"agree": 1, "disagree": 0}, "mean_difference": 0.18, "mean_absolute_difference_as_percent_of_the_mean_size": 14.4, "mean_absolute_difference_in_changes_between_members_as_percent_of_their_mean_size": 2.3}, "LDA against r²SCAN+rVV10": {"on_each_member's_sign": {"agree": 2, "disagree": 0}, "on_each_pair's_order": {"agree": 1, "disagree": 0}, "mean_difference": -0.16, "mean_absolute_difference_as_percent_of_the_mean_size": 12.8, "mean_absolute_difference_in_changes_between_members_as_percent_of_their_mean_size": 14.7}, "one-shot HSE06 against r²SCAN+rVV10": {"on_each_member's_sign": {"agree": 2, "disagree": 0}, "on_each_pair's_order": {"agree": 1, "disagree": 0}, "mean_difference": 0.342, "mean_absolute_difference_as_percent_of_the_mean_size": 27.3, "mean_absolute_difference_in_changes_between_members_as_percent_of_their_mean_size": 0.3}}}, {"quantity": "the mean surface energy of its two faces, against free HF and H2O at 0 K, in J/m²", "methods_and_checks": ["Single points, in VASP unless another code is named, on r²SCAN+rVV10 structures that the learned potential PET-MAD searched, at 0 K with static nuclei. One-shot HSE06 is HSE06's energy and levels on r²SCAN+rVV10's orbitals, without self-consistency. It hasn't been checked against measurements. A search with twice the effort, from another seed, found a lower form, by over 0.02 J/m², in 3 of 34 films with an ending or moved ions that keep their phase. The largest gain was 0.09 J/m², or 8% of their mean surface energy. The records give the forms so found, but a film with no such start may have missed as much."], "members": [{"member": "1 × (O replaced by 2 F) on each face", "r²SCAN+rVV10": 0.545, "r²SCAN": 0.347, "PBEsol": 0.35, "LDA": 0.453, "one-shot HSE06": 0.316}, {"member": "2 × (O replaced by 2 F) on each face", "r²SCAN+rVV10": -0.102, "r²SCAN": -0.274, "PBEsol": -0.179, "LDA": -0.194, "one-shot HSE06": -0.227}, {"member": "4 × (O replaced by 2 F) on each face", "note": "It lies on another cut of the crystal than the one that breaks the fewest bonds, on which it ended higher or left its phase. Its cut leaves part of a rumpled layer on each face, so each of its layers here joins parts of two. Like films may lie on either cut, and a difference between them can be mainly due to that. The bare film that its change counts from lies on another cut of the crystal, so that change includes rearranging the film from one cut to the other. Its cut leaves two unlike faces.", "r²SCAN+rVV10": -1.055, "r²SCAN": -1.214, "PBEsol": -0.984, "LDA": -1.113, "one-shot HSE06": -1.041}], "agreement": {"margin": 0.02, "all methods": {"on_each_member's_sign": {"agree": 3, "disagree": 0}, "on_each_pair's_order": {"agree": 3, "disagree": 0}}, "r²SCAN against r²SCAN+rVV10": {"on_each_member's_sign": {"agree": 3, "disagree": 0}, "on_each_pair's_order": {"agree": 3, "disagree": 0}, "mean_difference": -0.176, "mean_absolute_difference_as_percent_of_the_mean_size": 31.1, "mean_absolute_difference_in_changes_between_members_as_percent_of_their_mean_size": 2.4}, "PBEsol against r²SCAN+rVV10": {"on_each_member's_sign": {"agree": 3, "disagree": 0}, "on_each_pair's_order": {"agree": 3, "disagree": 0}, "mean_difference": -0.067, "mean_absolute_difference_as_percent_of_the_mean_size": 20.2, "mean_absolute_difference_in_changes_between_members_as_percent_of_their_mean_size": 16.6}, "LDA against r²SCAN+rVV10": {"on_each_member's_sign": {"agree": 3, "disagree": 0}, "on_each_pair's_order": {"agree": 3, "disagree": 0}, "mean_difference": -0.0807, "mean_absolute_difference_as_percent_of_the_mean_size": 14.2, "mean_absolute_difference_in_changes_between_members_as_percent_of_their_mean_size": 2.1}, "one-shot HSE06 against r²SCAN+rVV10": {"on_each_member's_sign": {"agree": 3, "disagree": 0}, "on_each_pair's_order": {"agree": 3, "disagree": 0}, "mean_difference": -0.113, "mean_absolute_difference_as_percent_of_the_mean_size": 21.6, "mean_absolute_difference_in_changes_between_members_as_percent_of_their_mean_size": 15.2}}}, {"quantity": "the film's energy over the compound's usual crystal, against free HF and H2O at 0 K, in meV per cation", "methods_and_checks": ["Single points, in VASP unless another code is named, on r²SCAN+rVV10 structures that the learned potential PET-MAD searched, at 0 K with static nuclei. One-shot HSE06 is HSE06's energy and levels on r²SCAN+rVV10's orbitals, without self-consistency. It hasn't been checked against measurements. A search with twice the effort, from another seed, found a lower form, by over 0.02 J/m², in 3 of 34 films with an ending or moved ions that keep their phase. The largest gain was 0.09 J/m², or 8% of their mean surface energy. The records give the forms so found, but a film with no such start may have missed as much."], "members": [{"member": "1 × (O replaced by 2 F) on each face", "r²SCAN+rVV10": 148.2, "r²SCAN": 94.3, "PBEsol": 95.2, "LDA": 123.2, "one-shot HSE06": 85.8}, {"member": "2 × (O replaced by 2 F) on each face", "r²SCAN+rVV10": -27.8, "r²SCAN": -74.4, "PBEsol": -48.6, "LDA": -52.8, "one-shot HSE06": -61.6}, {"member": "4 × (O replaced by 2 F) on each face", "note": "It lies on another cut of the crystal than the one that breaks the fewest bonds, on which it ended higher or left its phase. Its cut leaves part of a rumpled layer on each face, so each of its layers here joins parts of two. Like films may lie on either cut, and a difference between them can be mainly due to that. The bare film that its change counts from lies on another cut of the crystal, so that change includes rearranging the film from one cut to the other. Its cut leaves two unlike faces.", "r²SCAN+rVV10": -286.8, "r²SCAN": -330.1, "PBEsol": -267.7, "LDA": -302.6, "one-shot HSE06": -283.1}], "agreement": {"margin": 3.0, "all methods": {"on_each_member's_sign": {"agree": 3, "disagree": 0}, "on_each_pair's_order": {"agree": 3, "disagree": 0}}, "r²SCAN against r²SCAN+rVV10": {"on_each_member's_sign": {"agree": 3, "disagree": 0}, "on_each_pair's_order": {"agree": 3, "disagree": 0}, "mean_difference": -47.9, "mean_absolute_difference_as_percent_of_the_mean_size": 31.1, "mean_absolute_difference_in_changes_between_members_as_percent_of_their_mean_size": 2.4}, "PBEsol against r²SCAN+rVV10": {"on_each_member's_sign": {"agree": 3, "disagree": 0}, "on_each_pair's_order": {"agree": 3, "disagree": 0}, "mean_difference": -18.2, "mean_absolute_difference_as_percent_of_the_mean_size": 20.1, "mean_absolute_difference_in_changes_between_members_as_percent_of_their_mean_size": 16.6}, "LDA against r²SCAN+rVV10": {"on_each_member's_sign": {"agree": 3, "disagree": 0}, "on_each_pair's_order": {"agree": 3, "disagree": 0}, "mean_difference": -21.9, "mean_absolute_difference_as_percent_of_the_mean_size": 14.2, "mean_absolute_difference_in_changes_between_members_as_percent_of_their_mean_size": 2.1}, "one-shot HSE06 against r²SCAN+rVV10": {"on_each_member's_sign": {"agree": 3, "disagree": 0}, "on_each_pair's_order": {"agree": 3, "disagree": 0}, "mean_difference": -30.8, "mean_absolute_difference_as_percent_of_the_mean_size": 21.6, "mean_absolute_difference_in_changes_between_members_as_percent_of_their_mean_size": 15.2}}}, {"quantity": "the energy of the change from the bare film, against free HF and H2O at 0 K, in eV for each (O replaced by 2 F)", "methods_and_checks": ["Single points, in VASP unless another code is named, on r²SCAN+rVV10 structures that the learned potential PET-MAD searched, at 0 K with static nuclei. One-shot HSE06 is HSE06's energy and levels on r²SCAN+rVV10's orbitals, without self-consistency. It hasn't been checked against measurements. A search with twice the effort, from another seed, found a lower form, by over 0.02 J/m², in 3 of 34 films with an ending or moved ions that keep their phase. The largest gain was 0.09 J/m², or 8% of their mean surface energy. The records give the forms so found, but a film with no such start may have missed as much."], "members": [{"member": "1 × (O replaced by 2 F) on each face", "r²SCAN+rVV10": -2.609, "r²SCAN": -2.49, "PBEsol": -2.252, "LDA": -2.565, "one-shot HSE06": -2.214}, {"member": "2 × (O replaced by 2 F) on each face", "r²SCAN+rVV10": -2.185, "r²SCAN": -2.088, "PBEsol": -1.845, "LDA": -2.162, "one-shot HSE06": -1.845}, {"member": "4 × (O replaced by 2 F) on each face", "note": "It lies on another cut of the crystal than the one that breaks the fewest bonds, on which it ended higher or left its phase. Its cut leaves part of a rumpled layer on each face, so each of its layers here joins parts of two. Like films may lie on either cut, and a difference between them can be mainly due to that. The bare film that its change counts from lies on another cut of the crystal, so that change includes rearranging the film from one cut to the other. Its cut leaves two unlike faces.", "r²SCAN+rVV10": -1.74, "r²SCAN": -1.684, "PBEsol": -1.47, "LDA": -1.706, "one-shot HSE06": -1.476}], "agreement": {"margin": 0.03, "all methods": {"on_each_member's_sign": {"agree": 3, "disagree": 0}, "on_each_pair's_order": {"agree": 3, "disagree": 0}}, "r²SCAN against r²SCAN+rVV10": {"on_each_member's_sign": {"agree": 3, "disagree": 0}, "on_each_pair's_order": {"agree": 3, "disagree": 0}, "mean_difference": 0.0907, "mean_absolute_difference_as_percent_of_the_mean_size": 4.2, "mean_absolute_difference_in_changes_between_members_as_percent_of_their_mean_size": 7.2}, "PBEsol against r²SCAN+rVV10": {"on_each_member's_sign": {"agree": 3, "disagree": 0}, "on_each_pair's_order": {"agree": 3, "disagree": 0}, "mean_difference": 0.322, "mean_absolute_difference_as_percent_of_the_mean_size": 14.8, "mean_absolute_difference_in_changes_between_members_as_percent_of_their_mean_size": 10.0}, "LDA against r²SCAN+rVV10": {"on_each_member's_sign": {"agree": 3, "disagree": 0}, "on_each_pair's_order": {"agree": 3, "disagree": 0}, "mean_difference": 0.0337, "mean_absolute_difference_as_percent_of_the_mean_size": 1.5, "mean_absolute_difference_in_changes_between_members_as_percent_of_their_mean_size": 2.4}, "one-shot HSE06 against r²SCAN+rVV10": {"on_each_member's_sign": {"agree": 3, "disagree": 0}, "on_each_pair's_order": {"agree": 3, "disagree": 0}, "mean_difference": 0.333, "mean_absolute_difference_as_percent_of_the_mean_size": 15.3, "mean_absolute_difference_in_changes_between_members_as_percent_of_their_mean_size": 15.1}}}, {"quantity": "the mean surface energy of its two faces, against free NH3 and H2O at 0 K, in J/m²", "methods_and_checks": ["Single points, in VASP unless another code is named, on r²SCAN+rVV10 structures that the learned potential PET-MAD searched, at 0 K with static nuclei. One-shot HSE06 is HSE06's energy and levels on r²SCAN+rVV10's orbitals, without self-consistency. It hasn't been checked against measurements. A search with twice the effort, from another seed, found a lower form, by over 0.02 J/m², in 3 of 34 films with an ending or moved ions that keep their phase. The largest gain was 0.09 J/m², or 8% of their mean surface energy. The records give the forms so found, but a film with no such start may have missed as much."], "members": [{"member": "2 × (O replaced by NH) on each face", "r²SCAN+rVV10": 2.215, "r²SCAN": 1.998, "PBEsol": 1.814, "LDA": 2.039, "one-shot HSE06": 1.801}, {"member": "4 × (O replaced by NH) on each face", "r²SCAN+rVV10": 3.125, "r²SCAN": 2.931, "PBEsol": 2.657, "LDA": 2.874, "one-shot HSE06": 2.669}, {"member": "1 × (3 O replaced by 2 N) on each face", "r²SCAN+rVV10": 3.574, "r²SCAN": 3.301, "PBEsol": 3.033, "LDA": 3.4, "one-shot HSE06": 3.013}], "agreement": {"margin": 0.02, "all methods": {"on_each_member's_sign": {"agree": 3, "disagree": 0}, "on_each_pair's_order": {"agree": 3, "disagree": 0}}, "r²SCAN against r²SCAN+rVV10": {"on_each_member's_sign": {"agree": 3, "disagree": 0}, "on_each_pair's_order": {"agree": 3, "disagree": 0}, "mean_difference": -0.228, "mean_absolute_difference_as_percent_of_the_mean_size": 7.7, "mean_absolute_difference_in_changes_between_members_as_percent_of_their_mean_size": 5.8}, "PBEsol against r²SCAN+rVV10": {"on_each_member's_sign": {"agree": 3, "disagree": 0}, "on_each_pair's_order": {"agree": 3, "disagree": 0}, "mean_difference": -0.47, "mean_absolute_difference_as_percent_of_the_mean_size": 15.8, "mean_absolute_difference_in_changes_between_members_as_percent_of_their_mean_size": 10.3}, "LDA against r²SCAN+rVV10": {"on_each_member's_sign": {"agree": 3, "disagree": 0}, "on_each_pair's_order": {"agree": 3, "disagree": 0}, "mean_difference": -0.2, "mean_absolute_difference_as_percent_of_the_mean_size": 6.7, "mean_absolute_difference_in_changes_between_members_as_percent_of_their_mean_size": 5.7}, "one-shot HSE06 against r²SCAN+rVV10": {"on_each_member's_sign": {"agree": 3, "disagree": 0}, "on_each_pair's_order": {"agree": 3, "disagree": 0}, "mean_difference": -0.477, "mean_absolute_difference_as_percent_of_the_mean_size": 16.1, "mean_absolute_difference_in_changes_between_members_as_percent_of_their_mean_size": 10.8}}}, {"quantity": "the film's energy over the compound's usual crystal, against free NH3 and H2O at 0 K, in meV per cation", "methods_and_checks": ["Single points, in VASP unless another code is named, on r²SCAN+rVV10 structures that the learned potential PET-MAD searched, at 0 K with static nuclei. One-shot HSE06 is HSE06's energy and levels on r²SCAN+rVV10's orbitals, without self-consistency. It hasn't been checked against measurements. A search with twice the effort, from another seed, found a lower form, by over 0.02 J/m², in 3 of 34 films with an ending or moved ions that keep their phase. The largest gain was 0.09 J/m², or 8% of their mean surface energy. The records give the forms so found, but a film with no such start may have missed as much."], "members": [{"member": "2 × (O replaced by NH) on each face", "r²SCAN+rVV10": 602.3, "r²SCAN": 543.2, "PBEsol": 493.2, "LDA": 554.4, "one-shot HSE06": 489.7}, {"member": "4 × (O replaced by NH) on each face", "r²SCAN+rVV10": 849.7, "r²SCAN": 796.9, "PBEsol": 722.5, "LDA": 781.5, "one-shot HSE06": 725.6}, {"member": "1 × (3 O replaced by 2 N) on each face", "r²SCAN+rVV10": 971.7, "r²SCAN": 897.5, "PBEsol": 824.6, "LDA": 924.4, "one-shot HSE06": 819.2}], "agreement": {"margin": 3.0, "all methods": {"on_each_member's_sign": {"agree": 3, "disagree": 0}, "on_each_pair's_order": {"agree": 3, "disagree": 0}}, "r²SCAN against r²SCAN+rVV10": {"on_each_member's_sign": {"agree": 3, "disagree": 0}, "on_each_pair's_order": {"agree": 3, "disagree": 0}, "mean_difference": -62.0, "mean_absolute_difference_as_percent_of_the_mean_size": 7.7, "mean_absolute_difference_in_changes_between_members_as_percent_of_their_mean_size": 5.8}, "PBEsol against r²SCAN+rVV10": {"on_each_member's_sign": {"agree": 3, "disagree": 0}, "on_each_pair's_order": {"agree": 3, "disagree": 0}, "mean_difference": -128.0, "mean_absolute_difference_as_percent_of_the_mean_size": 15.8, "mean_absolute_difference_in_changes_between_members_as_percent_of_their_mean_size": 10.3}, "LDA against r²SCAN+rVV10": {"on_each_member's_sign": {"agree": 3, "disagree": 0}, "on_each_pair's_order": {"agree": 3, "disagree": 0}, "mean_difference": -54.5, "mean_absolute_difference_as_percent_of_the_mean_size": 6.7, "mean_absolute_difference_in_changes_between_members_as_percent_of_their_mean_size": 5.7}, "one-shot HSE06 against r²SCAN+rVV10": {"on_each_member's_sign": {"agree": 3, "disagree": 0}, "on_each_pair's_order": {"agree": 3, "disagree": 0}, "mean_difference": -130.0, "mean_absolute_difference_as_percent_of_the_mean_size": 16.1, "mean_absolute_difference_in_changes_between_members_as_percent_of_their_mean_size": 10.8}}}, {"quantity": "the energy of the change from the bare film, against free NH3 and H2O at 0 K, in eV for each (O replaced by NH)", "methods_and_checks": ["Single points, in VASP unless another code is named, on r²SCAN+rVV10 structures that the learned potential PET-MAD searched, at 0 K with static nuclei. One-shot HSE06 is HSE06's energy and levels on r²SCAN+rVV10's orbitals, without self-consistency. It hasn't been checked against measurements. A search with twice the effort, from another seed, found a lower form, by over 0.02 J/m², in 3 of 34 films with an ending or moved ions that keep their phase. The largest gain was 0.09 J/m², or 8% of their mean surface energy. The records give the forms so found, but a film with no such start may have missed as much."], "members": [{"member": "2 × (O replaced by NH) on each face", "r²SCAN+rVV10": 0.966, "r²SCAN": 0.999, "PBEsol": 0.864, "LDA": 0.874, "one-shot HSE06": 0.912}, {"member": "4 × (O replaced by NH) on each face", "r²SCAN+rVV10": 1.102, "r²SCAN": 1.134, "PBEsol": 1.005, "LDA": 1.005, "one-shot HSE06": 1.046}], "agreement": {"margin": 0.03, "all methods": {"on_each_member's_sign": {"agree": 2, "disagree": 0}, "on_each_pair's_order": {"agree": 1, "disagree": 0}}, "r²SCAN against r²SCAN+rVV10": {"on_each_member's_sign": {"agree": 2, "disagree": 0}, "on_each_pair's_order": {"agree": 1, "disagree": 0}, "mean_difference": 0.0325, "mean_absolute_difference_as_percent_of_the_mean_size": 3.1, "mean_absolute_difference_in_changes_between_members_as_percent_of_their_mean_size": 0.7}, "PBEsol against r²SCAN+rVV10": {"on_each_member's_sign": {"agree": 2, "disagree": 0}, "on_each_pair's_order": {"agree": 1, "disagree": 0}, "mean_difference": -0.0995, "mean_absolute_difference_as_percent_of_the_mean_size": 9.6, "mean_absolute_difference_in_changes_between_members_as_percent_of_their_mean_size": 3.7}, "LDA against r²SCAN+rVV10": {"on_each_member's_sign": {"agree": 2, "disagree": 0}, "on_each_pair's_order": {"agree": 1, "disagree": 0}, "mean_difference": -0.0945, "mean_absolute_difference_as_percent_of_the_mean_size": 9.1, "mean_absolute_difference_in_changes_between_members_as_percent_of_their_mean_size": 3.7}, "one-shot HSE06 against r²SCAN+rVV10": {"on_each_member's_sign": {"agree": 2, "disagree": 0}, "on_each_pair's_order": {"agree": 1, "disagree": 0}, "mean_difference": -0.055, "mean_absolute_difference_as_percent_of_the_mean_size": 5.3, "mean_absolute_difference_in_changes_between_members_as_percent_of_their_mean_size": 1.5}}}, {"quantity": "the mean surface energy of its two faces, against free O2 at 0 K, in J/m²", "methods_and_checks": ["Single points, in VASP unless another code is named, on r²SCAN+rVV10 structures that the learned potential PET-MAD searched, at 0 K with static nuclei. One-shot HSE06 is HSE06's energy and levels on r²SCAN+rVV10's orbitals, without self-consistency. It hasn't been checked against measurements. A search with twice the effort, from another seed, found a lower form, by over 0.02 J/m², in 3 of 34 films with an ending or moved ions that keep their phase. The largest gain was 0.09 J/m², or 8% of their mean surface energy. The records give the forms so found, but a film with no such start may have missed as much."], "members": [{"member": "1 × (O added as a peroxide) on each face", "r²SCAN+rVV10": 1.57, "r²SCAN": 1.367, "PBEsol": 1.232, "LDA": 1.331, "one-shot HSE06": 1.282}, {"member": "4 × (O added as a peroxide) on each face", "r²SCAN+rVV10": 2.376, "r²SCAN": 2.309, "PBEsol": 1.986, "LDA": 1.737, "one-shot HSE06": 2.399}], "agreement": {"margin": 0.02, "all methods": {"on_each_member's_sign": {"agree": 2, "disagree": 0}, "on_each_pair's_order": {"agree": 1, "disagree": 0}}, "r²SCAN against r²SCAN+rVV10": {"on_each_member's_sign": {"agree": 2, "disagree": 0}, "on_each_pair's_order": {"agree": 1, "disagree": 0}, "mean_difference": -0.135, "mean_absolute_difference_as_percent_of_the_mean_size": 6.8, "mean_absolute_difference_in_changes_between_members_as_percent_of_their_mean_size": 16.9}, "PBEsol against r²SCAN+rVV10": {"on_each_member's_sign": {"agree": 2, "disagree": 0}, "on_each_pair's_order": {"agree": 1, "disagree": 0}, "mean_difference": -0.364, "mean_absolute_difference_as_percent_of_the_mean_size": 18.4, "mean_absolute_difference_in_changes_between_members_as_percent_of_their_mean_size": 6.5}, "LDA against r²SCAN+rVV10": {"on_each_member's_sign": {"agree": 2, "disagree": 0}, "on_each_pair's_order": {"agree": 1, "disagree": 0}, "mean_difference": -0.439, "mean_absolute_difference_as_percent_of_the_mean_size": 22.3, "mean_absolute_difference_in_changes_between_members_as_percent_of_their_mean_size": 49.6}, "one-shot HSE06 against r²SCAN+rVV10": {"on_each_member's_sign": {"agree": 2, "disagree": 0}, "on_each_pair's_order": {"agree": 1, "disagree": 0}, "mean_difference": -0.132, "mean_absolute_difference_as_percent_of_the_mean_size": 7.9, "mean_absolute_difference_in_changes_between_members_as_percent_of_their_mean_size": 38.6}}}, {"quantity": "the film's energy over the compound's usual crystal, against free O2 at 0 K, in meV per cation", "methods_and_checks": ["Single points, in VASP unless another code is named, on r²SCAN+rVV10 structures that the learned potential PET-MAD searched, at 0 K with static nuclei. One-shot HSE06 is HSE06's energy and levels on r²SCAN+rVV10's orbitals, without self-consistency. It hasn't been checked against measurements. A search with twice the effort, from another seed, found a lower form, by over 0.02 J/m², in 3 of 34 films with an ending or moved ions that keep their phase. The largest gain was 0.09 J/m², or 8% of their mean surface energy. The records give the forms so found, but a film with no such start may have missed as much."], "members": [{"member": "1 × (O added as a peroxide) on each face", "r²SCAN+rVV10": 426.8, "r²SCAN": 371.6, "PBEsol": 335.0, "LDA": 361.8, "one-shot HSE06": 348.6}, {"member": "4 × (O added as a peroxide) on each face", "r²SCAN+rVV10": 646.1, "r²SCAN": 627.8, "PBEsol": 539.8, "LDA": 472.2, "one-shot HSE06": 652.2}], "agreement": {"margin": 3.0, "all methods": {"on_each_member's_sign": {"agree": 2, "disagree": 0}, "on_each_pair's_order": {"agree": 1, "disagree": 0}}, "r²SCAN against r²SCAN+rVV10": {"on_each_member's_sign": {"agree": 2, "disagree": 0}, "on_each_pair's_order": {"agree": 1, "disagree": 0}, "mean_difference": -36.8, "mean_absolute_difference_as_percent_of_the_mean_size": 6.9, "mean_absolute_difference_in_changes_between_members_as_percent_of_their_mean_size": 16.8}, "PBEsol against r²SCAN+rVV10": {"on_each_member's_sign": {"agree": 2, "disagree": 0}, "on_each_pair's_order": {"agree": 1, "disagree": 0}, "mean_difference": -99.1, "mean_absolute_difference_as_percent_of_the_mean_size": 18.5, "mean_absolute_difference_in_changes_between_members_as_percent_of_their_mean_size": 6.6}, "LDA against r²SCAN+rVV10": {"on_each_member's_sign": {"agree": 2, "disagree": 0}, "on_each_pair's_order": {"agree": 1, "disagree": 0}, "mean_difference": -119.0, "mean_absolute_difference_as_percent_of_the_mean_size": 22.3, "mean_absolute_difference_in_changes_between_members_as_percent_of_their_mean_size": 49.7}, "one-shot HSE06 against r²SCAN+rVV10": {"on_each_member's_sign": {"agree": 2, "disagree": 0}, "on_each_pair's_order": {"agree": 1, "disagree": 0}, "mean_difference": -36.0, "mean_absolute_difference_as_percent_of_the_mean_size": 7.9, "mean_absolute_difference_in_changes_between_members_as_percent_of_their_mean_size": 38.4}}}, {"quantity": "the energy of the change from the bare film, against free O2 at 0 K, in eV for each (O added as a peroxide)", "methods_and_checks": ["Single points, in VASP unless another code is named, on r²SCAN+rVV10 structures that the learned potential PET-MAD searched, at 0 K with static nuclei. One-shot HSE06 is HSE06's energy and levels on r²SCAN+rVV10's orbitals, without self-consistency. It hasn't been checked against measurements. A search with twice the effort, from another seed, found a lower form, by over 0.02 J/m², in 3 of 34 films with an ending or moved ions that keep their phase. The largest gain was 0.09 J/m², or 8% of their mean surface energy. The records give the forms so found, but a film with no such start may have missed as much."], "members": [{"member": "1 × (O added as a peroxide) on each face", "r²SCAN+rVV10": 0.176, "r²SCAN": 0.283, "PBEsol": 0.146, "LDA": -0.179, "one-shot HSE06": 0.414}, {"member": "4 × (O added as a peroxide) on each face", "r²SCAN+rVV10": 0.592, "r²SCAN": 0.711, "PBEsol": 0.549, "LDA": 0.231, "one-shot HSE06": 0.862}], "agreement": {"margin": 0.03, "all methods": {"on_each_member's_sign": {"agree": 1, "disagree": 1}, "on_each_pair's_order": {"agree": 1, "disagree": 0}}, "r²SCAN against r²SCAN+rVV10": {"on_each_member's_sign": {"agree": 2, "disagree": 0}, "on_each_pair's_order": {"agree": 1, "disagree": 0}, "mean_difference": 0.113, "mean_absolute_difference_as_percent_of_the_mean_size": 29.4, "mean_absolute_difference_in_changes_between_members_as_percent_of_their_mean_size": 2.9}, "PBEsol against r²SCAN+rVV10": {"on_each_member's_sign": {"agree": 2, "disagree": 0}, "on_each_pair's_order": {"agree": 1, "disagree": 0}, "mean_difference": -0.0365, "mean_absolute_difference_as_percent_of_the_mean_size": 9.5, "mean_absolute_difference_in_changes_between_members_as_percent_of_their_mean_size": 3.1}, "LDA against r²SCAN+rVV10": {"on_each_member's_sign": {"agree": 1, "disagree": 1}, "on_each_pair's_order": {"agree": 1, "disagree": 0}, "mean_difference": -0.358, "mean_absolute_difference_as_percent_of_the_mean_size": 93.2, "mean_absolute_difference_in_changes_between_members_as_percent_of_their_mean_size": 1.4}, "one-shot HSE06 against r²SCAN+rVV10": {"on_each_member's_sign": {"agree": 2, "disagree": 0}, "on_each_pair's_order": {"agree": 1, "disagree": 0}, "mean_difference": 0.254, "mean_absolute_difference_as_percent_of_the_mean_size": 66.1, "mean_absolute_difference_in_changes_between_members_as_percent_of_their_mean_size": 7.7}}}]}